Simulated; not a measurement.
{"formula": "C28H26N2O4Ti", "space_group": "C2", "property": "refractive index and optical absorption", "method": {"name": "r²SCAN+rVV10 by independent particles, moved to HSE06's gap, without excitons, local fields, phonons or spin–orbit coupling", "program": "dft", "known_error": "In our tests on three crystals of molecules or rare-gas atoms the refractive index was 6 to 9% too high, partly because their relaxed cells are denser than the measured ones."}, "notes": ["The onsets rest on HSE06's gap, which is too narrow in such crystals, and leave out excitons, which lower a real edge and so take back much of that error, or reverse it. In our two tests, that gap lay 0.3 and 0.4 eV above the measured edge of absorption.", "Coordinates of k are in the reciprocal axes of the conventional cell."], "caution": "Some of these results are doubtful; see the notes after them.", "structure": {"cell": {"a": 24.981, "b": 7.294, "c": 6.299, "beta": 99.2}, "sites": [["N", "4c", 0.0262, 0.0042, 0.2229], ["H", "4c", 0.015, 0.5011, 0.6941], ["H", "4c", 0.0474, 0.832, 0.5777], ["H", "4c", 0.0578, 0.4499, 0.1121], ["H", "4c", 0.0929, 0.132, 0.8184], ["H", "4c", 0.1137, 0.7505, 0.2488], ["H", "4c", 0.1256, 0.0856, 0.0828], ["H", "4c", 0.1281, 0.5139, 0.5815], ["H", "4c", 0.1462, 0.1607, 0.5428], ["H", "4c", 0.1755, 0.6946, 0.5604], ["H", "4c", 0.1974, 0.4897, 0.7011], ["H", "4c", 0.211, 0.8593, 0.1102], ["H", "4c", 0.2014, 0.3343, 0.0214], ["H", "4c", 0.2327, 0.1327, 0.4098], ["Ti", "2a", 0, 0.8146, 0], ["C", "4c", 0.0407, 0.1373, 0.3251], ["C", "4c", 0.04, 0.597, 0.7963], ["C", "4c", 0.0579, 0.7698, 0.7345], ["C", "4c", 0.0627, 0.5691, 0.0157], ["C", "4c", 0.0901, 0.8521, 0.9142], ["C", "4c", 0.0929, 0.7261, 0.0874], ["C", "4c", 0.1185, 0.0327, 0.9179], ["C", "4c", 0.172, 0.0133, 0.8359], ["C", "4c", 0.1698, 0.5459, 0.5646], ["C", "4c", 0.1792, 0.0869, 0.6389], ["C", "4c", 0.2155, 0.9202, 0.9567], ["C", "4c", 0.2285, 0.0725, 0.5631], ["C", "4c", 0.2282, 0.483, 0.3121], ["C", "4c", 0.2352, 0.4055, 0.1153], ["O", "4c", 0.0555, 0.2704, 0.4279], ["O", "4c", 0.1783, 0.4628, 0.3681]], "relaxed_in": "r²SCAN+rVV10", "starting_structure": "a measured one from the Crystallography Open Database"}, "values": {"refractive_index_at_long_wavelengths": 1.81, "electronic_permittivity": 3.28, "refractive_index_at_589_nm": 1.87, "refractive_index_at_589_nm_by_polarisation": {"along b": 1.8, "at 30° from c": 1.84, "at 21° from a": 1.96}, "birefringence_at_long_wavelengths": 0.119, "birefringence_at_589_nm": 0.152, "abbe_number": 17, "onset_of_direct_absorption_at_1_per_μm_eV": 2.83, "onset_above_band_gap_eV": 0.04, "onset_of_direct_absorption_at_10_per_μm_eV": 3.92, "direct_absorption_at_589_nm_per_μm": 0, "efficiency_of_an_ideal_solar_cell_0.5_μm_thick_by_direct_absorption_percent": 2.9}, "ground_state": {"method": "r²SCAN+rVV10", "program": "dft", "energy_above_hull_meV_per_atom": 226, "magnetic_order": "none"}, "notes_on_the_results": {"notes": ["Every transition is moved up by 0.95 eV, which makes the least direct gap 2.83 eV, as in HSE06. The band gap in HSE06 is 2.79 eV, and without phonons nothing is absorbed between the two.", "The transition across r²SCAN+rVV10's least direct gap, at the zone-boundary point k = (0, 0, 0.5), is weak: its Kane energy 2|p|²/m is 0.02 eV, as a mean over polarisations. The first transition at that point whose mean Kane energy is 1 eV or more lies 2.36 eV higher.", "Some polarisation reaches 1 per μm at 2.83 eV, but from 3.44 to 3.85 eV none does, and only at 4.27 eV do they all. The first polarisation lies at 22° from a and the last at 34° from c, 87° apart. In between, the strongest absorption falls back to 0.00 per μm, at 3.58 eV.", "Up to 10 eV, the mean ε₂, smoothed by 0.1 eV, has 7 peaks, of which the lowest in energy and the most prominent are 1.2 at 4.0 eV, 2.6 at 4.7 eV, 4.8 at 5.7 eV and 2.7 at 6.4 eV.", "Sunlight (AM1.5G) offers 3.2 mA/cm² above the band gap of 2.79 eV, of which a film 500 nm thick on a mirror, with no reflection at its front, absorbs 1.3. With only the radiative loss of a perfect absorber with that gap, a film's efficiency would be 2.9%.", "A weaker band lies below the main absorption, and the onset at 1 per μm may be either's.", "The remaining notes are on the crystal's structure and ground state.", "In our tests on crystals of molecules, so narrow a gap in r²SCAN+rVV10 was typically 25 to 40% narrower than HSE06's."]}, "run_times": {"this_property": ["HSE06 single point with band energies (61 atoms, 20 k-points, bands at 4 k-points): 48 s on 32 vCPUs (Intel Xeon).", "r²SCAN+rVV10 single point with independent-particle optics (61 atoms, 36 k-points, 239 bands, k·p interpolation between the k-points): 52 s on 16 vCPUs (AMD EPYC).", "r²SCAN+rVV10 single point with independent-particle optics (61 atoms, 36 k-points, 1 k-point for the optics, 83 empty bands): 44 s on 16 vCPUs (AMD EPYC).", "Together these used 51 vCPU-minutes."]}}